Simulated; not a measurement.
{"formula": "YCuSnTe2Se", "space_group": "Cmcm", "property": "band gap", "method": {"name": "HSE06, without phonons or spin–orbit coupling, but for the values that name the coupling", "program": "dft", "known_error": "In our tests on 80 compounds of Cu or Ag, HSE06 missed the measured gap by 0.35 eV on average, and was usually too narrow."}, "notes": ["The change that spin–orbit coupling makes to the gap is from HSE06 made self-consistent with it.", "Coordinates of k are in the reciprocal axes of the conventional cell."], "values": {"band_gap_eV": 1.48, "gap_type": "indirect", "valence_top_at": "Γ", "conduction_bottom_at": "zone-boundary point k = (0.5, 0.5, 0)", "least_direct_gap_eV": 1.78, "least_direct_gap_at": "zone-boundary point k = (0, 1, 0)", "band_gap_with_spin_orbit_eV": 1.27, "least_direct_gap_with_spin_orbit_eV": 1.63}, "structure": {"cell": {"a": 4.182, "b": 14.206, "c": 10.54}, "sites": [["Y", "4a", 0, 0, 0], ["Cu", "4c", 0, 0.4765, 0.25], ["Sn", "4c", 0, 0.7398, 0.25], ["Te", "8f", 0, 0.3514, 0.067], ["Se", "4c", 0, 0.0752, 0.25]], "relaxed_in": "r²SCAN+rVV10", "starting_structure": "a calculated one from the Open Quantum Materials Database"}, "ground_state": {"method": "r²SCAN+rVV10", "program": "dft", "energy_above_hull_meV_per_atom": 91, "band_gap_eV": 1.05, "band_gap_with_spin_orbit_eV": 0.9, "magnetic_order": "none"}, "run_times": {"this_property": ["HSE06 single point with band energies, 2 runs (12 atoms): 15 s (12 k-points, bands at 1 k-point) and 55 s (81 k-points, bands at 7 k-points) on 16 vCPUs (AMD EPYC).", "HSE06+SOC single point with band energies (12 atoms, 12 k-points, bands at 1 k-point): 46 s on 32 vCPUs (AMD EPYC).", "Together these used 43 vCPU-minutes."]}}